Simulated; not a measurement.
{"formula": "GdMgAu", "space_group": "P-62m", "property": "a calculation that gave no result", "of": {"calculation": "the Boltzmann equation for a magnet"}, "method": {"name": "An attempt at harmonic phonons and their coupling to each spin's electrons by linear response in PBEsol, without spin–orbit coupling, and then at the Boltzmann equation", "program": "dft"}, "notes": ["The remaining notes are on the crystal's structure and ground state.", "r²SCAN can choose the wrong magnetic order in a metal."], "caution": "The crystal's structure or ground state is in some doubt; see the notes after the results.", "structure": {"cell": {"a": 7.561, "c": 4.193}, "sites": [["Gd", "3f", 0.413, 0, 0], ["Mg", "3g", 0.7575, 0, 0.5], ["Au", "1a", 0, 0, 0], ["Au", "2d", "1/3", "2/3", 0.5]], "relaxed_in": "r²SCAN", "starting_structure": "a measured one from the Crystallography Open Database"}, "ground_state": {"method": "r²SCAN", "program": "dft", "energy_above_hull_meV_per_atom": 0, "magnetic_order": "antiferromagnetic", "kind_of_order_is_decided_in_this_method": false}, "notes_on_the_results": {"notes": ["It was stopped before it finished.", "The remaining notes are on the crystal's structure and ground state.", "The magnetic order is undecided, since the lowest states are too close to rank with confidence.", "A non-collinear magnetic order, of which none was calculated, is likely to be lower.", "In its magnetic order, a distortion strains the crystal by up to 0.3% and shifts atoms by up to 0.02 Å, which is averaged out in the structure that is given."]}, "run_times": {"this_calculation": ["PBEsol single point (18 atoms, 24 k-points, spin-polarised): 36 s on 4 vCPUs (AMD EPYC).", "PBEsol single point (18 atoms, 240 k-points, spin-polarised): 69 s on 16 vCPUs (AMD EPYC).", "PBEsol relaxation (18 atoms, 120 k-points, spin-polarised, 6 steps): 73 s on 16 vCPUs (AMD EPYC).", "PBEsol DFPT electron–phonon coupling with its ground state and Boltzmann resistivity, unfinished (18 atoms, 108 k-points, 4-point q-mesh, spin-polarised): 20 h on 60 vCPUs (Intel Xeon).", "Together these used 1201 vCPU-hours."]}}